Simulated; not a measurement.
{"formula": "LuAu2", "space_group": "I4/mmm", "property": "optical response and colour of a metal", "method": {"name": "r²SCAN", "program": "dft", "known_error": "In our tests on 21 metals, its reflectance near 633 nm missed the measured one by 4 percentage points in the median, but by 19 to 28 in copper, TiN and AuAl₂, and in an earlier test by 38 in VN."}, "notes": ["The spectrum is that of independent particles, without local fields or spin–orbit coupling. The free electrons' damping isn't calculated, but taken as 0.1 eV. The transitions between bands are smeared by 0.1 eV, and their lifetimes, which would smooth peaks and dips, are left out.", "A reflectance is a flat surface's at normal incidence, and the colour is that of its mirror reflection in daylight. They and ε are means over polarisations. The film is free-standing and has that mean ε, and the sunlight is AM1.5G. The sphere is far smaller than the wavelength, and a value for a range is a mean over photon energy. The dip is the lowest clear local minimum from 390 to 750 nm, and its place is only rough.", "r²SCAN puts the filled d bands of Au too high, so any transitions from them begin too low, in a true metal by some tenths of an eV.", "The lowest plasmon is taken as the first energy at which ε₁ rises through zero with an ε₂ under 2, or under 5 if that zero is sharp. The strongest peak of energy loss can lie far higher. Over 8 eV ε₁ often grazes zero, so the plasmon can be many eV wide, and another zero could have counted. Its energy hasn't been tested against measurement."], "values": {"unscreened_plasma_energy_of_free_electrons_eV": 5.22, "polarisation_of_plasmon_and_onset": "none, as they are those of the mean ε", "lowest_plasmon_eV": 11.25, "interband_onset_eV": null, "reflectance_percent": {"450 nm": 40, "550 nm": 58, "633 nm": 55, "650 nm": 54}, "permittivity_at_633_nm": {"ε1": 6.5, "ε2": 27}, "dip_in_reflectance": {"wavelength_nm": 420, "reflectance_percent": 36}, "interband_ε2": {"0.5 eV": 11, "0.75 eV": 9.6, "1 eV": 9.0, "1.25 eV": 9.2, "1.5 eV": 13, "2 eV": 27, "3 eV": 8.8, "5 eV": 8.1}, "colour_CIELAB": {"L*": 80, "a*": -8, "b*": 15, "C*": 17}, "sunlight_absorbed_by_an_opaque_piece_percent": 47, "daylight_through_a_10_nm_film_percent": 22, "width_of_hyperbolic_range_eV": 0.0, "absorption_of_a_small_sphere_in_water_um2_per_um3": {"400 to 700 nm": 18, "700 to 1350 nm": 7.5}, "mean_interband_ε2_from_800_to_2500_nm": 10}, "structure": {"cell": {"a": 3.652, "c": 8.906}, "sites": [["Lu", "2a", 0, 0, 0], ["Au", "4e", 0, 0, 0.3356]], "relaxed_in": "r²SCAN", "starting_structure": "a calculated one from the Materials Project"}, "ground_state": {"method": "r²SCAN", "program": "dft", "energy_above_hull_meV_per_atom": 0, "magnetic_order": "none"}, "notes_on_the_results": {"notes": ["The free electrons' plasma energy is 5.22 eV (5.2 across c and 5.3 along c). The mean ε₁ first rises through zero at 1.18 eV, but with an ε₂ of 11 that is too damped to count as a plasmon. The lowest zero that is sharp, or has little loss, is the plasmon at 11.25 eV.", "Up to 8 eV, the mean ε₂ of the transitions between bands has local peaks of 27 at 2.0 eV, 11 at 3.4 eV and 9.3 at 6.4 eV. It is already over 1 at 0.3 eV, the lowest energy that is looked at, so no onset is given. A clear window, in which it stays under 1 just above the plasmon, is looked for only where the plasmon lies under 5 eV.", "At 633 nm, depending on the polarisation, it reflects 57% across c and 52% along c, a contrast of 4 points by the unrounded values.", "Between 0.5 and 5 eV, a small sphere of it in water absorbs with its most prominent peak at 2.71 eV, where its cross-section for each volume is 31 μm² per μm³ and ε is −2.0 + 8.8i for the polarisation that absorbs most. By 5 eV that cross-section has risen further, to 55. The sphere's plasmon needs ε₁ near −3.5 and a small ε₂.", "From 4.89 eV to 5.35 eV, ε₁ is negative for one polarisation and positive for another, and that is the widest of several such stretches. But to count as hyperbolic it has to be larger in size than ε₂ in both, and no such range is 0.05 eV wide. Within that stretch it comes nearest at 5.08 eV, where ε is −0.71 + 7.6i across c and 1.2 + 7.6i along c."]}, "run_times": {"this_property": ["r²SCAN single point with independent-particle optics (3 atoms, 972 k-points, 23 empty bands): 7.2 min on 4 vCPUs (AMD EPYC)."]}}